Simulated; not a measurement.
{"step": "AlCl2F* → AlClF* + Cl*", "face": "Al₃Ti(110)", "about": "Part of a network of reactions for the thermal atomic layer deposition of Al3Ti on itself. The slab was cut from the crystal at rev-vdW-DF2's lattice (a = 3.833, c = 8.610 Å), and is 8.1 Å thick, with its lowest 57% of atoms held and Al outermost. In rev-vdW-DF2 it had the lowest surface energy of 23 endings of 9 low-index faces that aren't polar, each in its smallest cell, at chemical potentials midway between those of the film's equilibria with its two neighbouring solids. In rev-vdW-DF2's tests of this slab with Cl, CO and an adatom, a finer k-mesh than the energies' moved an energy of adsorption by up to 0.03 eV (1.9%), a wider cell (where the site was the same) by 0.007 eV (0.5%), and more held layers by 0.07 eV (4.5%), where the percentages are of those energies' mean size.", "method": "Plane-wave PAW DFT in our DFT code. rev-vdW-DF2 made the structures and vibrations, from starts that learned potentials proposed, and r²SCAN+rVV10, optB88-vdW and RPBE are single points on those structures. optB88-vdW is close kin to rev-vdW-DF2, so their agreement shows little, and RPBE has no dispersion, so it binds large fragments too weakly. A star marks what is adsorbed. Each fragment is alone in its cell on a clean face, where a film that grows is crowded and rough. Energies are electronic, with no zero-point energy unless they say so. The slab is Al66Ti18, with its lowest 48 atoms held, in a cell of 1.40 nm² by 25 Å, with a dipole correction. Its k-mesh is 2×2 shifted for structures and 3×3 shifted for energies, which are extrapolated from a Gaussian smearing of 0.2 eV. Each energy had a search for lower electronic states. rev-vdW-DF2's also tested for a magnet, and the other methods have spin only where it found one. Wavenumbers are with the slab held still, so by the reduced mass the stretch of a bond to one of its atoms is too low, by up to about half where that atom is much the lighter. Reactants and products are each at their lowest found, and apart, from runs that aren't among those timed here. Free molecules and solids were relaxed in rev-vdW-DF2 too, in cells and meshes of their own, and each method has one cutoff for them and the slab. Atoms count as bonded within 1.22 times the sum of their covalent radii plus 0.1 Å, and hollows of different stacking aren't told apart.", "search": "The learned potential PET-MAD began 18 scans and 40 guesses with the bonds half made, and refined the lowest, which it also tried at 24 other places. Another learned potential climbed from 32 copies of the lowest tops. DFT tried 3 of the lowest paths, and a lower one may exist. Moves between sites and conformers are taken to be faster than the step. One calculator jumped between all these structures, which is the likely cause of any warning on its trajectory's energy.", "known_errors": ["Against 15 barriers of small molecules on Ru, Rh, Ir and NiAl, derived from measurements (three are those of functionals that match molecular beams, one of them RPBE), the mean absolute error was 0.41 eV (46% of the mean size) in rev-vdW-DF2, 0.50 (55%) in r²SCAN+rVV10, 0.35 (39%) in optB88-vdW and 0.16 (18%) in RPBE. On average rev-vdW-DF2 put the 7 from the gas 0.56 eV (77%) too low, the 5 splittings on the surface 0.29 eV (31%) too low and the 3 recombinations 0.28 eV (22%) too high. In rev-vdW-DF2, 29 differences between them of over 0.2 eV (0.87 on average) were 58% off, and 86% had the right sign. So rev-vdW-DF2 missed our pass mark (0.2 eV and 25%, with differences under 50% off and 85% right in sign). RPBE met it. Trends between faces are barely tested. No measured case had a halogen, a precursor or a large ligand, or was on Mo or a silicide.", "In all 26 whole reactions that were checked against tabulated enthalpies (of metal halides, carbonyls and RuO₄), all four methods put the way from the gaseous precursor to the film too far uphill, by a mean 1.6 to 1.9 eV a molecule (47% to 57% of the mean size). Their spread doesn't show this error, and how it's shared among the steps is unknown.", "A random 162 steps were searched again on PET-MAD alone, about three times as hard and from another seed. In rev-vdW-DF2 its top was over 0.1 eV lower (about 14% of a typical barrier) in 24, and that much higher in 11. Only 10 of the lower ones were converged saddles that lead to the products, and those were at most 0.5 eV lower.", "As a test of the program alone, VASP made r²SCAN+rVV10 single points on the same structures for 1099 steps of smaller fragments without spin. Its barriers differed from our DFT code's by a mean 0.004 eV (0.6% of their mean size), and by at most 0.03."], "outcome": "The top is a saddle that was converged on DFT's forces, with a negative curvature along its mode. DFT relaxations from its two sides gave the structures before and after it. Those could stop at 0.05 eV/Å, so either may be a shelf and no true minimum.", "top_above_the_reactants_eV": {"rev-vdW-DF2": 0.3, "r²SCAN+rVV10": 0.35, "optB88-vdW": 0.31, "RPBE": 0.28, "range": "0.07 eV, 23% of their mean size (0.05 eV without RPBE)"}, "top_above_the_free_molecule_eV": {"rev-vdW-DF2": -1.83, "r²SCAN+rVV10": -1.94, "optB88-vdW": -1.82, "RPBE": -1.09, "range": "0.85 eV, 51% of their mean size (0.12 eV without RPBE)", "signs": "agree"}, "reaction_energy_eV": {"rev-vdW-DF2": 0.29, "r²SCAN+rVV10": 0.32, "optB88-vdW": 0.3, "RPBE": 0.21, "range": "0.11 eV, 39% of their mean size (0.03 eV without RPBE)", "signs": "agree"}, "rates": {"about": "By transition-state theory, at kT/h over the highest in free energy of the top and the two sides, with no tunnelling, diffusion or count of equivalent paths. Where two fragments meet, a constant is per site, and is to be multiplied by both coverages. The adsorbate's atoms vibrate harmonically on a rigid slab, with imaginary modes and those under 50 cm⁻¹ raised to that, which understates the entropy of what is loosely bound.", "°C": [200, 300, 400], "forward": {"rev-vdW-DF2_zero_point_change_to_the_top_eV": -0.01, "rev-vdW-DF2_prefactor_over_the_top_at_300_°C_per_s": "5.2e+12", "log10_rate_constant_per_s": {"rev-vdW-DF2": [9.6, 10.2, 10.6], "r²SCAN+rVV10": [9.2, 9.8, 10.2], "optB88-vdW": [9.5, 10.1, 10.5], "RPBE": [9.8, 10.3, 10.7], "range": [0.6, 0.5, 0.5], "range_without_RPBE": [0.4, 0.4, 0.4]}}, "backward": {"rev-vdW-DF2_zero_point_change_to_the_top_eV": 0.0, "rev-vdW-DF2_prefactor_over_the_top_at_300_°C_per_s": "2.1e+12", "log10_rate_constant_per_s": {"rev-vdW-DF2": [12.2, 12.2, 12.2], "r²SCAN+rVV10": [12.0, 12.1, 12.1], "optB88-vdW": [12.2, 12.2, 12.3], "RPBE": [11.5, 11.7, 11.8], "range": [0.7, 0.5, 0.5], "range_without_RPBE": [0.2, 0.1, 0.2]}}, "from_the_gas": {"about": "Of an ideal gas that is trapped at every collision, and then either leaves or takes this step, on 15 sites a nm².", "collisions_per_site_and_s_at_10_Pa": [7500.0, 6800.0, 6300.0], "log10_chance_per_collision": {"rev-vdW-DF2": [0.0, 0.0, 0.0], "r²SCAN+rVV10": [0.0, 0.0, 0.0], "optB88-vdW": [0.0, 0.0, 0.0], "RPBE": [0.0, 0.0, 0.0], "range": [0.0, 0.0, 0.0], "range_without_RPBE": [0.0, 0.0, 0.0]}}}, "in_rev-vdW-DF2": {"apart": {"AlCl2F*": "Al to 4 Al and 1 Ti; Cl to 1 Al; F to 1 Al", "AlClF*": "Al to 4 Al and 1 Ti; F to 1 Al", "Cl*": "Cl to 2 Al"}, "along_the_path": {"before": {"eV_against_the_top_on_the_structures_mesh": -0.3, "parting_Al1–Cl3_Å": 2.32, "bonded": "Al to 4 Al and 1 Ti; Cl to 1 Al; F to 1 Al"}, "top": {"eV_against_the_top_on_the_structures_mesh": 0.0, "parting_Al1–Cl3_Å": 3.06, "bonded": "Al to 4 Al and 1 Ti; Cl to 2 Al; F to 1 Al"}, "after": {"eV_against_the_top_on_the_structures_mesh": -0.04, "parting_Al1–Cl3_Å": 3.52, "bonded": "Al to 4 Al and 1 Ti; Cl to 2 Al; F to 1 Al"}}, "at_the_top": {"bonds_to_the_slab_Å": {"Al1–Ti(s)": [2.64], "Al1–Al(s)": [2.77, 2.9, 2.91, 3.06], "Cl3–Al(s)": [2.31, 2.76], "F4–Al(s)": [1.91]}, "own_bonds_Å": {"Al1–Cl2": 2.13, "Al1–F4": 1.84}, "bader_charge_e": -1.45, "bader_charges_e": {"Al1": 1.16, "Cl2": -0.81, "Cl3": -0.83, "F4": -0.97}, "work_function_eV": {"clean": 4.3, "with_it": 4.85}, "d_band_centre_of_the_bonded_atoms_when_clean_eV": 1.23, "largest_move_of_a_slab_atom_Å": 0.14, "wavenumbers_cm-1": "77i 54 59 70 107 141 179 200 237 306 469 507", "structure_Å": "Al1 0.00 0.00 1.36; Cl2 1.10 0.53 3.11; Cl3 -2.22 1.96 2.12; F4 -1.13 -1.36 1.86; Ti(s) 0.13 0.11 -1.28; Al(s) -1.33 -2.09 0.11; Al(s) 1.51 2.27 -0.03; Al(s) 1.50 -2.04 -0.07; Al(s) -1.24 2.27 0.04; Al(s) -3.98 2.24 0.01"}}, "notes": ["No barrier was sought between the gas and its adsorbed state."], "run_times": ["a search for a fragment's poses with the learned potential PET-MAD (88 atoms): 362 s on 16 vCPUs (AMD EPYC).", "a search for a step's saddles with the learned potential PET-MAD (88 atoms): 599 s on 16 vCPUs (AMD EPYC).", "rev-vdW-DF2 search for a saddle and its ends in our DFT code, with the learned potential PET-MAD choosing the steps (88 atoms): 386 s on 16 vCPUs (AMD EPYC).", "rev-vdW-DF2 relaxation of a slab in our DFT code (84 atoms): 22 s on 16 vCPUs (AMD EPYC).", "rev-vdW-DF2 single point on a slab in our DFT code, with a search for lower electronic states, 3 runs (84 to 88 atoms): 16 to 228 s each on 16 vCPUs (AMD EPYC).", "r²SCAN+rVV10 single point on a slab in our DFT code, with a search for lower electronic states, 2 runs (84 to 88 atoms): 87 to 121 s each on 16 vCPUs (AMD EPYC).", "optB88-vdW single point on a slab in our DFT code, with a search for lower electronic states, 2 runs (84 to 88 atoms): 23 to 72 s each on 16 vCPUs (AMD EPYC, Intel Xeon).", "RPBE single point on a slab in our DFT code, with a search for lower electronic states, 2 runs (84 to 88 atoms): 21 to 28 s each on 16 vCPUs (AMD EPYC).", "searches for saddles and their ends with a learned potential, and not DFT (88 atoms): 6 s on one shared H100.", "rev-vdW-DF2 force constants of an adsorbate by finite differences in our DFT code (88 atoms): 251 s on 16 vCPUs (AMD EPYC)."]}